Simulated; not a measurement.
{"formula": "ErSb", "space_group": "Fm-3m", "property": "band gap", "method": {"name": "HSE06, without phonons or spin–orbit coupling", "program": "our DFT code", "known_error": "In our tests HSE06 closed several narrow gaps, of up to 0.3 eV, and an optical one of 0.75 eV. A zero can also be false where the real crystal has a lower symmetry."}, "notes": ["The remaining notes are on the crystal's structure and ground state.", "Er is calculated as trivalent, with its 4f electrons held in the core, so their moment and levels are left out. Its PAW file is pslibrary's, regenerated with an added f projector that was set by agreement with VASP.", "The ground state's values with spin–orbit coupling are our DFT code's without it, plus the changes that VASP finds in r²SCAN, since our DFT code can't add it with our PAW files that hold 4f electrons in the core."], "structure": {"cell": {"a": 6.107}, "sites": [["Er", "4a", 0, 0, 0], ["Sb", "4b", 0.5, 0.5, 0.5]], "relaxed_in": "r²SCAN+rVV10", "starting_structure": "a measured one from the Crystallography Open Database"}, "values": {"band_gap_eV": 0.0}, "ground_state": {"method": "r²SCAN+rVV10", "program": "our DFT code", "energy_above_hull_meV_per_atom": 0, "band_gap_eV": 0.0, "band_gap_with_spin_orbit_eV": 0.0, "magnetic_order_without_4f_moments": "none"}, "run_times": {"this_property": ["Our DFT code, HSE06 single point with band energies (2 atoms, 7×7×7 k-mesh, bands at 1 k-point): 17 s on 16 vCPUs (AMD EPYC)."]}}